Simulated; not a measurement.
{"material": "amorphous Al₅₈B₂₅La₁₇ oxynitride with 38% N", "family": "silicate glasses and oxynitrides", "design": {"base": "Al", "second": "B", "second_percent": 25, "third": "La", "third_percent": 17, "fourth": null, "fourth_percent": 0, "nitrogen": 38}, "nominal_atomic_percent": {"Al": 25.66, "B": 11.06, "La": 7.52, "N": 21.19, "O": 34.57}, "method": "One cell of this glass, which learned potentials quenched from the melt and DFT then relaxed. One cell's values scatter about the glass's. Springs kept the hot anions from pairing. So fast a quench leaves more disorder than a real glass has, and the composition may really crystallise or unmix. VASP then calculated the cells in r²SCAN+rVV10 at one k-point, without spin. A cell counts as relaxed if no force is over 0.15 eV/Å. A learned potential proposes how the ions follow a strain or a field, and directions in which it slides are pinned. That can leave one cell's modulus a fifth too high. The moduli are Voigt's averages, an upper bound. Neighbours are counted within 1.32 times the cation's usual distance to its three nearest anions, and their means are over the cations. The mean bond length averages each kind of bond's median. The formation energy is from the elements' crystals and molecules, whose runs had their own cutoff and k-meshes, with no correction. The electrons' responses are plain r²SCAN's. The spectrum is of independent electrons on a finer mesh, with the empty bands raised by HSE06's shift. Tauc's line is fitted where α is 30,000 to 200,000 per cm, and no gap is given where it ends well below the cells' lowest transitions. The index is at 633 nm, from ε∞ in a finite field, with that spectrum's dispersion.", "check_against_measurements": {"summary": "Against measurements on dense films and bulk glasses of oxides and oxynitrides, this method's mean error, and its root-mean-square error in a change, were: density 1% low and 5% (45 cases); Young's modulus 18% low and 21% (29 cases); index 1% high and 3% (34 cases); dielectric constant κ 3% low and 37% (76 cases); Tauc gap 13% low and 23% (31 cases, and 1 with no value). Over amorphous materials of all sorts, they were 1% high and 2% for 50 bond lengths, and 1% high and 13% for 53 coordination numbers. No formation energy or thermal conductivity was compared.", "properties": {"density": {"bar": "met", "least_change_taken_as_resolved": "12%"}, "Young's modulus": {"bar": "missed, with an error in a change of 21% (23% among films), against a bar of 11% and 64% for predicting no change", "least_change_taken_as_resolved": "26%"}, "refractive index": {"bar": "missed, with an error in a change of 4.1% among films, against a bar of 3.5% and 19% for predicting no change", "least_change_taken_as_resolved": "7%"}, "dielectric constant κ": {"bar": "missed, with an error in a change of 37% (45% among films), against a bar of 15% and 90% for predicting no change", "least_change_taken_as_resolved": "57%"}, "Tauc gap": {"bar": "missed, with an error in a change of 23%, against a bar of 9% and 39% for predicting no change", "least_change_taken_as_resolved": "26%"}, "mean bond length": {"bar": "missed, with an error in a change of 2.7% among films, against a bar of 2% and 22% for predicting no change", "least_change_taken_as_resolved": "4%"}, "mean coordination number": {"bar": "missed, with an error in a change of 13% (15% among films), against a bar of 10% and 69% for predicting no change", "least_change_taken_as_resolved": "17%"}}}, "caution": "Some of these results are doubtful; see the notes after them.", "atoms_in_the_cell": {"Al": 26, "B": 12, "La": 8, "N": 22, "O": 36}, "density_g_per_cm3": 3.845, "youngs_modulus_gpa": 123.714, "mean_coordination": 4.478, "mean_bond_length_angstrom": 1.977, "formation_energy_ev_per_atom": -2.431, "static_dielectric_constant": 11.847, "refractive_index": 1.907, "tauc_gap_ev": 4.644, "bulk_modulus_gpa": 110.325, "shear_modulus_gpa": 47.107, "electronic_dielectric_constant": 3.544, "hse06_gap_between_levels_at_gamma_ev": 4.158, "failures": [], "structure_from_the_learned_potential": {"cubic_cell_side_angstrom": 10.706, "positions_angstrom": {"Al": [[0.246, 9.775, 3.427], [1.714, 0.377, 0.665], [8.705, 9.333, 5.406], [3.618, 1.948, 8.17], [7.619, 4.33, 4.302], [4.652, 3.899, 2.23], [5.878, 8.193, 3.679], [7.519, 6.384, 6.508], [5.174, 0.183, 4.636], [2.433, 0.52, 5.773], [4.325, 9.019, 0.979], [6.156, 2.069, 6.765], [9.275, 5.616, 0.526], [2.949, 7.049, 9.375], [2.912, 8.577, 4.104], [6.626, 2.23, 2.483], [6.735, 5.744, 2.218], [3.989, 1.556, 0.437], [9.13, 3.762, 8.58], [9.899, 4.768, 2.988], [1.923, 10.023, 8.389], [1.321, 3.248, 6.996], [8.961, 2.989, 0.603], [6.591, 7.741, 10.612], [8.906, 7.335, 3.585], [1.033, 5.988, 5.68]], "B": [[1.567, 6.083, 3.374], [0.261, 5.884, 8.431], [4.557, 6.067, 0.619], [7.929, 8.323, 8.334], [0.647, 9.185, 5.885], [2.696, 7.202, 1.612], [9.183, 8.035, 10.432], [7.506, 3.713, 7.03], [2.624, 5.437, 7.836], [9.805, 7.522, 6.68], [6.558, 10.014, 9.613], [7.147, 10.524, 7.024]], "La": [[1.968, 2.342, 3.313], [8.026, 10.114, 2.179], [9.298, 0.377, 8.88], [4.567, 4.956, 5.424], [4.87, 8.825, 7.16], [6.014, 4.316, 9.31], [1.552, 4.031, 10.585], [9.374, 1.892, 5.495]], "N": [[0.584, 5.252, 4.026], [7.825, 4.941, 7.63], [2.265, 4.852, 6.559], [2.311, 2.128, 0.937], [7.624, 8.607, 4.08], [1.667, 5.881, 8.84], [5.942, 0.305, 6.364], [3.122, 0.335, 7.45], [6.977, 3.385, 5.704], [4.573, 9.086, 4.663], [7.543, 2.571, 7.998], [5.962, 6.19, 0.568], [3.623, 7.214, 0.396], [8.605, 5.964, 2.286], [1.584, 9.713, 4.859], [8.435, 7.927, 6.973], [6.39, 4.032, 2.909], [1.897, 6.155, 2.011], [8.474, 0.037, 6.585], [6.992, 9.666, 8.237], [10.318, 8.24, 5.496], [10.661, 6.481, 7.155]], "O": [[2.899, 8.565, 8.607], [4.612, 2.1, 9.622], [5.595, 6.483, 3.386], [10.181, 5.091, 9.268], [4.675, 2.97, 7.134], [5.79, 6.7, 6.309], [3.61, 1.069, 4.526], [2.14, 2.871, 8.501], [1.315, 1.968, 5.696], [10.288, 3.246, 7.259], [0.651, 9.727, 7.158], [8.219, 5.937, 4.871], [7.129, 7.325, 8.993], [8.084, 4.371, 10.587], [10.234, 4.124, 1.315], [8.117, 8.281, 0.586], [10.073, 7.092, 0.011], [6.415, 0.836, 3.522], [10.055, 8.448, 2.746], [2.967, 8.426, 2.291], [3.917, 5.836, 8.297], [9.157, 8.7, 9.217], [0.918, 0.121, 2.195], [9.786, 2.49, 9.864], [4.062, 4.765, 0.762], [5.07, 2.264, 1.608], [3.495, 10.528, 0.589], [9.597, 10.675, 4.149], [8.106, 1.902, 1.612], [5.53, 9.149, 10.137], [3.523, 3.936, 3.521], [9.076, 3.459, 3.792], [5.77, 8.882, 1.977], [1.029, 10.578, 9.824], [2.252, 6.894, 4.455], [7.277, 0.115, 10.384]]}}, "structure_relaxed_by_dft": {"cubic_cell_side_angstrom": 10.688, "positions_angstrom": {"Al": [[0.265, 9.736, 3.415], [1.706, 0.371, 0.665], [8.712, 9.327, 5.38], [3.619, 1.943, 8.151], [7.597, 4.345, 4.274], [4.648, 3.872, 2.206], [5.878, 8.167, 3.667], [7.497, 6.389, 6.49], [5.172, 0.174, 4.643], [2.438, 0.515, 5.772], [4.309, 9.005, 0.979], [6.131, 2.095, 6.734], [9.288, 5.577, 0.46], [2.928, 7.019, 9.365], [2.921, 8.556, 4.113], [6.624, 2.21, 2.487], [6.729, 5.724, 2.178], [3.994, 1.542, 0.436], [9.079, 3.738, 8.57], [9.888, 4.759, 2.957], [1.93, 9.993, 8.375], [1.303, 3.24, 6.977], [8.947, 2.951, 0.608], [6.566, 7.77, 10.63], [8.875, 7.298, 3.549], [1.005, 6.014, 5.685]], "B": [[1.563, 6.072, 3.384], [0.22, 5.887, 8.458], [4.542, 6.05, 0.607], [7.911, 8.337, 8.321], [0.648, 9.181, 5.889], [2.684, 7.193, 1.618], [9.2, 8.016, 10.413], [7.477, 3.74, 7.002], [2.588, 5.402, 7.841], [9.774, 7.519, 6.696], [6.562, 10.05, 9.615], [7.156, 10.554, 7.013]], "La": [[1.957, 2.327, 3.306], [8.039, 10.097, 2.17], [9.342, 0.359, 8.821], [4.534, 4.95, 5.411], [4.903, 8.81, 7.195], [5.987, 4.327, 9.28], [1.547, 4.0, 10.556], [9.365, 1.898, 5.459]], "N": [[0.56, 5.269, 4.029], [7.805, 4.959, 7.618], [2.232, 4.852, 6.555], [2.312, 2.117, 0.94], [7.622, 8.594, 4.061], [1.631, 5.86, 8.844], [5.93, 0.318, 6.369], [3.133, 0.322, 7.448], [6.929, 3.426, 5.677], [4.585, 9.066, 4.661], [7.516, 2.591, 7.954], [5.943, 6.178, 0.544], [3.609, 7.207, 0.4], [8.594, 5.936, 2.243], [1.59, 9.697, 4.861], [8.397, 7.944, 6.956], [6.389, 4.017, 2.868], [1.898, 6.143, 2.024], [8.473, 0.061, 6.537], [7.025, 9.724, 8.245], [10.326, 8.217, 5.526], [10.611, 6.466, 7.178]], "O": [[2.878, 8.515, 8.55], [4.605, 2.092, 9.601], [5.611, 6.457, 3.37], [10.115, 5.077, 9.299], [4.646, 2.98, 7.111], [5.761, 6.692, 6.311], [3.615, 1.065, 4.531], [2.134, 2.862, 8.478], [1.31, 1.958, 5.695], [10.262, 3.219, 7.274], [0.641, 9.76, 7.158], [8.203, 5.943, 4.856], [7.083, 7.37, 8.989], [8.056, 4.321, 10.567], [10.227, 4.09, 1.304], [8.129, 8.263, 0.582], [10.103, 7.08, 0.014], [6.41, 0.811, 3.519], [10.064, 8.396, 2.757], [2.965, 8.423, 2.299], [3.895, 5.785, 8.322], [9.173, 8.681, 9.195], [0.884, 0.114, 2.175], [9.762, 2.454, 9.845], [4.05, 4.74, 0.741], [5.075, 2.234, 1.604], [3.476, 10.505, 0.59], [9.6, 10.636, 4.14], [8.121, 1.868, 1.645], [5.511, 9.181, 10.105], [3.512, 3.923, 3.497], [9.054, 3.465, 3.776], [5.78, 8.826, 1.936], [1.029, 10.543, 9.807], [2.265, 6.881, 4.478], [7.299, 0.139, 10.402]]}}, "notes_on_the_results": {"known_limit": "Over the 6 cells of amorphous Al₅₈B₂₅La₁₇ oxynitride with 38% N, 5 of the 67 B atoms have only two neighbours. The learned potential's fast quench often leaves such atoms, so boron's coordination here, and the properties that depend on it, needn't be a real glass's."}, "run_times": ["melt and quench on the learned potential PET-MAD-S 1.6 (with VASP's single points, to correct its pressure), 6 runs (97 to 104 atoms): 5,759 to 8,906 s each on 4 vCPUs (AMD EPYC).", "r²SCAN+rVV10 relaxation in VASP, 6 runs (97 to 104 atoms): 356 to 860 s each on 16 vCPUs (AMD EPYC, Intel Xeon).", "r²SCAN response to a field in VASP, 4 runs (97 to 104 atoms): 1,178 to 1,976 s each on 16 vCPUs (AMD EPYC).", "r²SCAN+rVV10 force constants in VASP, 4 runs (97 to 104 atoms): 470 to 819 s each on 16 vCPUs (AMD EPYC, Intel Xeon).", "r²SCAN+rVV10 elastic constants in VASP, 6 runs (97 to 104 atoms): 793 to 1,270 s each on 16 vCPUs (AMD EPYC, Intel Xeon).", "HSE06 levels in VASP, 4 runs (97 to 104 atoms): 128 to 216 s each on 16 vCPUs (AMD EPYC, Intel Xeon).", "r²SCAN optical spectrum in VASP, 4 runs (97 to 104 atoms): 554 to 1,091 s each on 16 vCPUs (AMD EPYC, Intel Xeon)."]}